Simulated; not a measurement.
{"formula": "Fe5O3F7", "space_group": "C2", "property": "Bader charges", "method": {"name": "r²SCAN+U (U = 2.5 eV on Fe), with Bader's analysis of the density", "program": "our DFT code", "known_error": "In our tests on over 100 crystals, our DFT code's and VASP's mean charges of an element differed by 0.01 e in the median, and by about 0.3 e at most, in perchlorates, where our DFT code's match a calculation with all the electrons."}, "notes": ["Sites are numbered by element in the order of the structure's list, and are given only where an element's atoms differ by 0.05 e or more.", "A Bader charge is not an oxidation state: in a salt it's usually smaller, and in an alloy it also counts how the atoms share the space.", "Our own script averages the atoms' charges, and gives any maximum of the density on a bond between two like atoms of a non-metal or metalloid to those atoms.", "The remaining notes are on the crystal's structure and ground state.", "In our tests on five chlorides and bromides, the gap in r²SCAN with a U was up to 1.5 eV too narrow. We have tested no fluoride, whose gap may be several eV too narrow.", "r²SCAN+U can choose the wrong magnetic order, or give one to a crystal that really has none."], "structure": {"cell": {"a": 6.592, "b": 6.731, "c": 15.509, "beta": 90.25}, "sites": [["Fe", "2a", 0, 0, 0], ["Fe", "2b", 0, 0.526, 0.5], ["Fe", "4c", 0.0014, 0.0028, 0.8005], ["Fe", "4c", 0.0011, 0.976, 0.394], ["Fe", "4c", 0.0358, 0.5087, 0.6937], ["Fe", "4c", 0.0366, 0.4998, 0.1014], ["O", "4c", 0.0061, 0.6874, 0.5999], ["O", "4c", 0.173, 0.0008, 0.9007], ["O", "4c", 0.1889, 1.0003, 0.2901], ["F", "2a", 0, 0.2955, 0], ["F", "2a", 0, 0.7048, 0], ["F", "4c", 0.0048, 0.3015, 0.7941], ["F", "4c", 0.0045, 0.7014, 0.7955], ["F", "4c", 0.0073, 0.2972, 0.5993], ["F", "4c", 0.203, 0.9912, 0.501], ["F", "4c", 0.2148, 0.001, 0.0991], ["F", "4c", 0.2204, 0.9984, 0.71]], "relaxed_in": "r²SCAN+U (U = 2.5 eV on Fe)", "starting_structure": "a calculated one from the Materials Project"}, "values": {"mean_charges_e": {"Fe": 1.84, "O": -1.22, "F": -0.79}, "charges_of_unlike_sites_e": {"Fe1": 2.03, "Fe2": 2.0, "Fe3": 2.02, "Fe4": 1.58, "Fe5": 1.99, "Fe6": 1.58, "O1": -1.22, "O2": -1.25, "O3": -1.19}, "mean_basin_volumes_Å3": {"Fe": 8.5, "O": 13.7, "F": 12.6}}, "ground_state": {"method": "r²SCAN+U", "program": "our DFT code", "energy_above_hull_meV_per_atom": 43, "magnetic_order": "ferrimagnetic"}, "run_times": {"this_property": ["Our DFT code, r²SCAN+U single point with Bader charges (30 atoms, 120 k-points, spin-polarised): 2.2 min on 16 vCPUs (AMD EPYC)."]}}